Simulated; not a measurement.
{"fragment": "CH3CHCH", "formula": "C3H5", "face": "CoAl(110)", "about": "Part of a network of reactions for the thermal atomic layer deposition of CoAl on itself. The slab was cut from the crystal at rev-vdW-DF2's lattice (a = 2.839 Å), and is 6.2 Å thick, with its lowest 50% of atoms held and Al and Co outermost. It's the face that NiAl and RhAl have lowest in rev-vdW-DF2, and its surface energy is 5% above that of CoAl's own lowest, (210), at the middle of the film's range of chemical potentials. In rev-vdW-DF2's tests of this slab with Cl, CO and an adatom, a finer k-mesh than the energies' moved an energy of adsorption by up to 0.02 eV (0.8%), a wider cell (where the site was the same) by 0.006 eV (0.3%), and more held layers by 0.04 eV (1.9%), where the percentages are of those energies' mean size. The clean slab has no moment in rev-vdW-DF2, but r²SCAN+rVV10 has a magnetic state that is 41 meV an atom lower, which isn't used.", "method": "Plane-wave PAW DFT. rev-vdW-DF2 made the structures and vibrations, from starts that learned potentials proposed, and r²SCAN+rVV10, optB88-vdW and RPBE are single points on those structures. optB88-vdW is close kin to rev-vdW-DF2, so their agreement shows little, and RPBE has no dispersion, so it binds large fragments too weakly. A star marks what is adsorbed. Each fragment is alone in its cell on a clean face, where a film that grows is crowded and rough. Energies are electronic, with no zero-point energy unless they say so. The slab is Al32Co32, with its lowest 32 atoms held, in a cell of 0.91 nm² by 22.5 Å, with a dipole correction. Its k-mesh is 2×2 shifted for structures and 3×3 shifted for energies, which are extrapolated from a Gaussian smearing of 0.2 eV. Each energy had a search for lower electronic states. rev-vdW-DF2's also tested for a magnet, and the other methods have spin only where it found one. Free molecules and solids were relaxed in rev-vdW-DF2 too, in cells and meshes of their own, and each method has one cutoff for them and the slab. Atoms count as bonded within 1.22 times the sum of their covalent radii plus 0.1 Å, and hollows of different stacking aren't told apart. Wavenumbers are with the slab held still, so by the reduced mass the stretch of a bond to one of its atoms is too low, by up to about half where that atom is much the lighter.", "search": "The learned potential PET-MAD relaxed 112 starts, which were made by docking it at random sites. It then tried 64 changes to the lowest. Another learned potential relaxed 144 more starts. DFT relaxed 5 of the proposed structures.", "known_errors": ["Against 9 binding energies of H, O and small molecules on Ru, Rh and Ir, derived from measurements, the mean absolute error was 0.33 eV (29% of the mean size) in rev-vdW-DF2, 0.49 (43%) in r²SCAN+rVV10, 0.33 (29%) in optB88-vdW and 0.29 (25%) in RPBE. In rev-vdW-DF2, all of them were too strong. RPBE's error is mostly that of NH₃ and two alkanes, which it binds too weakly or not at all. In rev-vdW-DF2, 7 differences between them of over 0.2 eV (0.61 on average) were 25% off, and 100% had the right sign. So rev-vdW-DF2 missed our pass mark (0.2 eV and 25%, with differences under 50% off and 85% right in sign). Trends between faces are barely tested. No measured case had a halogen, a precursor or a large ligand, or was on Mo or a compound.", "A random 75 early fragments were searched again, about three times as hard and from another seed. In rev-vdW-DF2 that found a state over 0.1 eV lower (3% of a mean formation energy) in 6 of them, by at most 0.8 eV. The larger ones among them had had about 50 to 65 starts on PET-MAD, where later ones have 112."], "first_starts_that_became_something_else_on_PET-MAD": {"CH3CCH* + H*": 8}, "formation_energy_eV": {"reaction": "3 CH4(g) → CH3CHCH* + 3.5 H2(g)", "rev-vdW-DF2": 1.95, "r²SCAN+rVV10": 2.1, "optB88-vdW": 2.02, "RPBE": 2.98, "range": "1.03 eV, 46% of their mean size (0.15 eV without RPBE)", "signs": "agree"}, "in_rev-vdW-DF2": {"bonded": "C to 1 Al and 2 Co; C to 1 Co", "bonds_to_the_slab_Å": {"C1–Co(s)": [1.95, 2.05], "C1–Al(s)": [2.19], "C3–Co(s)": [2.09]}, "own_bonds_Å": {"C1–H2": 1.12, "C1–C3": 1.44, "C3–H4": 1.11, "C3–C5": 1.51, "C5–H6": 1.1, "C5–H7": 1.1, "C5–H8": 1.1}, "bader_charge_e": -0.78, "bader_charges_e": {"C1": -0.63, "H2": -0.02, "C3": -0.14, "H4": -0.03, "C5": 0.03, "H6": 0.01, "H7": -0.0, "H8": 0.01}, "work_function_eV": {"clean": 5.0, "with_it": 4.57}, "d_band_centre_of_the_bonded_atoms_when_clean_eV": -0.72, "largest_move_of_a_slab_atom_Å": 0.19, "wavenumbers_cm-1": "77 130 193 238 262 339 424 569 781 824 919 1000 1028 1188 1198 1345 1355 1420 1431 2712 2861 2919 2981 3008", "poses_and_their_eV_above_it_on_the_structures_mesh": [["C to 1 Al and 2 Co; C to 1 Co", 0.0], ["C to 1 Al and 2 Co; H to 1 Co; C to 1 Co", 0.21], ["C to 1 Al and 2 Co; H to 1 Co", 0.27], ["C to 1 Al and 2 Co; H to 1 Co", 0.3], ["C to 1 Al and 1 Co (×2); H to 1 Co", 0.52]], "structure_Å": "C1 0.00 0.00 1.35; H2 0.76 -0.59 1.94; C3 -0.19 1.30 1.93; H4 -1.23 1.63 2.08; C5 0.70 1.81 3.05; H6 0.33 1.45 4.02; H7 1.74 1.47 2.92; H8 0.71 2.91 3.08; Al(s) 1.44 -0.86 -0.06; Co(s) 0.48 1.43 -0.04; Co(s) -1.08 -0.72 -0.10"}, "run_times": ["a search for a fragment's poses with the learned potential PET-MAD (72 atoms): 357 s on 16 vCPUs (Intel Xeon).", "relaxations with a learned potential, and not DFT (72 atoms): 17 s on one shared H100.", "rev-vdW-DF2 relaxation of a slab, 6 runs (64 to 72 atoms): 17 to 110 s each on 16 vCPUs (AMD EPYC).", "rev-vdW-DF2 single point on a slab, with a search for lower electronic states, 3 runs (64 to 72 atoms): 11 to 445 s each on 16 vCPUs (AMD EPYC).", "r²SCAN+rVV10 single point on a slab, with a search for lower electronic states, 2 runs (64 to 72 atoms): 62 to 116 s each on 16 vCPUs (AMD EPYC).", "optB88-vdW single point on a slab, with a search for lower electronic states, 2 runs (64 to 72 atoms): 23 to 42 s each on 16 vCPUs (AMD EPYC).", "RPBE single point on a slab, with a search for lower electronic states, 2 runs (64 to 72 atoms): 15 to 32 s each on 16 vCPUs (AMD EPYC).", "rev-vdW-DF2 force constants of an adsorbate by finite differences in the DFT code, 2 runs (72 atoms): 186 to 257 s each on 16 vCPUs (AMD EPYC)."]}